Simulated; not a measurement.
{"material": "amorphous Si₄₃N₂₇H₂₁C₉ at 2.401 g/cm³", "family": "covalent amorphous films", "design": {"base": "Si", "second": "C", "second_percent": 9, "third": "H", "third_percent": 21, "fourth": "N", "fourth_percent": 27, "packing": 93}, "nominal_atomic_percent": {"C": 9.0, "H": 21.0, "N": 27.0, "Si": 43.0}, "method": "One cell of this glass, which learned potentials quenched from the melt and DFT then relaxed. One cell's values scatter about the glass's. Springs hindered gas molecules from forming while it was hot, and where there is Si they also hinder any O from bonding to C or H. The density is an input. So fast a quench leaves far more dangling bonds than a real film has, and the composition may really crystallise or unmix. VASP then calculated the cells in r²SCAN+rVV10 at one k-point, without spin. A learned potential proposes how the ions follow a strain or a field, and directions in which it slides are pinned. That can leave one cell's modulus a fifth too high. The moduli are Voigt's averages, an upper bound. Neighbours are counted within 0.4 Å of the sum of their covalent radii but not across four-membered rings, and their means are over the atoms other than hydrogen. The mean bond length averages each kind of bond's median, and leaves out bonds to hydrogen. The formation energy is from the elements' crystals and molecules, with no correction. The electrons' responses are plain r²SCAN's. The spectrum is of independent electrons on a finer mesh, with the empty bands raised by HSE06's shift. The index is at 633 nm, from ε∞ in a finite field, with that spectrum's dispersion.", "check_against_measurements": {"summary": "Against measurements on deposited films, at their measured densities, this method's mean error, and its root-mean-square error in a change, were: Young's modulus 15% high and 31% (9 cases, and 4 with no value); index 31% high and 76% (10 cases, and 7 with no value); dielectric constant κ 4% low and 23% (13 cases, and 1 with no value). Over amorphous materials of all sorts, they were 1% high and 2% for 50 bond lengths, and 1% high and 13% for 53 coordination numbers. The index did no better than predicting no change. No formation energy or thermal conductivity was compared.", "properties": {"Young's modulus": {"bar": "missed, with an error in a change of 31%, against a bar of 22% and 143% for predicting no change", "least_change_taken_as_resolved": "37%"}, "dielectric constant κ": {"bar": "missed, with an error in a change of 23%, against a bar of 15% and 40% for predicting no change", "least_change_taken_as_resolved": "27%"}, "mean bond length": {"bar": "missed, with an error in a change of 2.7% among films, against a bar of 2% and 22% for predicting no change", "least_change_taken_as_resolved": "4%"}, "mean coordination number": {"bar": "missed, with an error in a change of 13% (15% among films), against a bar of 10% and 69% for predicting no change", "least_change_taken_as_resolved": "17%"}}, "failed": {"refractive index": "an error in a change of 76%, against a bar of 3.5% and 18% for predicting no change"}}, "atoms_in_the_cell": {"C": 10, "H": 25, "N": 31, "Si": 50}, "density_g_per_cm3": 2.401, "youngs_modulus_gpa": 145.146, "mean_coordination": 3.582, "mean_bond_length_angstrom": 1.865, "formation_energy_ev_per_atom": -0.406, "pressure_gpa": -2.364, "static_dielectric_constant": 9.419, "refractive_index": 2.36, "bulk_modulus_gpa": 82.701, "shear_modulus_gpa": 60.103, "electronic_dielectric_constant": 5.889, "hse06_gap_between_levels_at_gamma_ev": 0.969, "failures": [], "structure_from_the_learned_potential": {"cubic_cell_side_angstrom": 11.112, "positions_angstrom": {"C": [[1.937, 4.557, 5.626], [3.56, 5.052, 2.613], [6.759, 5.007, 1.762], [0.86, 7.341, 9.609], [7.449, 9.039, 4.101], [1.503, 4.872, 0.268], [5.476, 0.938, 8.564], [0.485, 5.989, 4.024], [4.346, 10.017, 4.152], [7.239, 10.407, 10.635]], "H": [[5.22, 3.651, 8.928], [2.415, 10.453, 0.58], [9.095, 4.917, 8.229], [2.834, 8.788, 7.054], [8.309, 7.571, 6.304], [3.552, 2.245, 9.875], [2.438, 7.239, 5.525], [3.365, 2.957, 0.801], [0.769, 9.838, 7.494], [9.94, 7.02, 7.983], [1.429, 2.647, 9.684], [4.126, 5.411, 7.111], [10.644, 0.592, 7.695], [4.515, 4.382, 5.347], [8.575, 1.107, 4.493], [8.307, 3.363, 5.89], [9.495, 1.59, 9.336], [6.268, 3.166, 10.889], [10.833, 4.274, 9.446], [6.91, 6.384, 4.787], [9.44, 5.789, 5.768], [10.932, 8.059, 6.071], [8.812, 5.102, 3.665], [6.052, 6.197, 7.62], [0.274, 3.028, 7.311]], "N": [[3.498, 2.8, 7.275], [3.161, 7.258, 0.601], [7.179, 8.173, 8.8], [10.483, 8.595, 3.572], [7.1, 5.355, 9.82], [4.413, 7.592, 9.09], [8.876, 2.823, 2.491], [8.078, 10.999, 7.985], [9.014, 10.319, 2.05], [8.393, 7.393, 1.997], [2.91, 0.223, 7.036], [9.726, 9.41, 8.846], [6.193, 7.437, 0.145], [1.417, 9.743, 5.04], [10.308, 3.417, 4.938], [9.849, 5.084, 1.372], [2.539, 0.962, 2.801], [10.841, 1.093, 3.397], [6.134, 9.808, 1.706], [9.165, 7.225, 10.49], [4.303, 1.795, 4.84], [1.126, 3.451, 2.819], [0.227, 7.36, 1.279], [5.288, 7.492, 2.728], [1.549, 1.901, 5.263], [2.061, 4.917, 8.467], [4.53, 5.108, 10.958], [9.585, 10.177, 5.827], [2.359, 7.774, 3.175], [6.621, 11.058, 5.84], [5.768, 8.297, 6.321]], "Si": [[10.088, 5.117, 4.628], [9.623, 2.183, 3.903], [5.754, 1.522, 1.672], [3.218, 4.421, 0.867], [7.494, 10.879, 1.347], [8.87, 8.799, 2.905], [5.403, 3.933, 2.683], [10.868, 9.213, 5.126], [5.704, 9.132, 3.199], [6.674, 6.876, 1.801], [2.547, 9.419, 3.697], [7.509, 7.011, 10.029], [1.329, 6.302, 5.768], [8.481, 4.443, 2.181], [3.035, 4.432, 7.094], [4.191, 0.752, 3.424], [3.631, 6.925, 2.333], [7.893, 4.206, 8.727], [5.36, 3.237, 4.961], [1.316, 6.435, 8.187], [10.504, 0.193, 1.9], [8.019, 9.715, 9.129], [5.256, 9.926, 5.927], [4.414, 2.438, 8.698], [5.761, 7.604, 7.928], [7.145, 7.709, 5.41], [7.086, 3.153, 6.684], [3.061, 1.645, 6.07], [1.784, 10.695, 1.912], [1.291, 1.849, 3.543], [6.172, 4.597, 11.083], [10.266, 7.802, 9.214], [5.854, 9.311, 0.064], [1.461, 6.798, 0.123], [1.966, 4.71, 3.707], [8.429, 2.319, 10.073], [9.716, 6.767, 0.949], [0.224, 3.965, 1.337], [3.95, 9.278, 9.697], [1.987, 9.944, 6.659], [9.695, 10.596, 7.553], [4.459, 6.793, 10.624], [9.745, 2.224, 0.944], [6.876, 0.906, 7.301], [6.431, 0.954, 10.271], [4.344, 10.7, 7.898], [1.166, 4.1, 9.72], [0.658, 3.216, 5.905], [0.607, 7.463, 2.966], [8.032, 10.511, 5.079]]}}, "structure_relaxed_by_dft": {"cubic_cell_side_angstrom": 11.112, "positions_angstrom": {"C": [[1.949, 4.595, 5.63], [3.579, 5.014, 2.616], [6.767, 4.991, 1.784], [0.841, 7.329, 9.578], [7.398, 8.893, 4.1], [1.501, 4.851, 0.247], [5.504, 0.971, 8.521], [0.543, 6.006, 3.977], [4.345, 9.996, 4.15], [7.236, 10.399, 10.641]], "H": [[5.186, 3.699, 8.9], [2.36, 10.527, 0.595], [9.096, 4.926, 8.226], [2.857, 8.781, 7.082], [8.282, 7.495, 6.324], [3.567, 2.233, 9.868], [2.541, 7.236, 5.537], [3.373, 2.927, 0.797], [0.778, 9.8, 7.541], [9.912, 7.019, 7.947], [1.459, 2.63, 9.667], [4.157, 5.416, 7.101], [10.643, 0.558, 7.657], [4.541, 4.418, 5.383], [8.541, 1.735, 4.897], [8.347, 3.566, 5.965], [9.525, 1.61, 9.298], [6.305, 3.146, 10.924], [10.831, 4.245, 9.425], [6.808, 6.249, 4.926], [9.482, 5.918, 5.677], [10.999, 7.955, 6.029], [8.784, 5.139, 3.676], [6.053, 6.184, 7.647], [0.249, 3.088, 7.32]], "N": [[3.499, 2.803, 7.27], [3.151, 7.193, 0.601], [7.156, 8.181, 8.808], [10.476, 8.558, 3.576], [7.113, 5.348, 9.845], [4.38, 7.558, 9.094], [8.895, 2.83, 2.493], [8.08, 11.019, 7.983], [9.065, 10.205, 1.937], [8.395, 7.354, 1.965], [2.922, 0.21, 7.04], [9.704, 9.407, 8.823], [6.186, 7.422, 0.139], [1.421, 9.714, 5.066], [10.375, 3.517, 4.902], [9.863, 5.082, 1.362], [2.522, 0.949, 2.851], [10.782, 1.117, 3.445], [6.143, 9.779, 1.71], [9.16, 7.217, 10.465], [4.299, 1.817, 4.846], [1.128, 3.442, 2.803], [0.229, 7.352, 1.253], [5.27, 7.456, 2.694], [1.545, 1.933, 5.283], [2.079, 4.921, 8.456], [4.549, 5.09, 10.983], [9.573, 10.132, 5.794], [2.369, 7.789, 3.135], [6.608, 11.026, 5.809], [5.738, 8.269, 6.332]], "Si": [[10.131, 5.173, 4.577], [9.57, 2.229, 3.988], [5.764, 1.504, 1.689], [3.216, 4.396, 0.855], [7.512, 10.84, 1.363], [8.848, 8.75, 2.91], [5.396, 3.941, 2.725], [10.843, 9.191, 5.142], [5.714, 9.081, 3.204], [6.678, 6.864, 1.797], [2.55, 9.414, 3.731], [7.498, 7.019, 10.021], [1.365, 6.37, 5.74], [8.501, 4.443, 2.182], [3.059, 4.438, 7.087], [4.197, 0.733, 3.455], [3.63, 6.902, 2.325], [7.906, 4.206, 8.752], [5.359, 3.24, 5.01], [1.342, 6.445, 8.162], [10.477, 0.164, 1.97], [8.011, 9.729, 9.122], [5.273, 9.917, 5.938], [4.426, 2.447, 8.686], [5.728, 7.601, 7.943], [7.11, 7.632, 5.429], [7.132, 3.156, 6.698], [3.05, 1.633, 6.087], [1.764, 10.709, 1.95], [1.258, 1.847, 3.571], [6.19, 4.583, 11.103], [10.246, 7.81, 9.176], [5.816, 9.316, 0.05], [1.456, 6.787, 0.095], [1.984, 4.695, 3.702], [8.453, 2.295, 10.075], [9.717, 6.764, 0.921], [0.227, 3.958, 1.333], [3.833, 9.283, 9.729], [1.985, 9.928, 6.693], [9.672, 10.567, 7.477], [4.456, 6.776, 10.622], [9.749, 2.199, 0.966], [6.893, 0.873, 7.224], [6.446, 0.937, 10.233], [4.378, 10.675, 7.929], [1.17, 4.083, 9.688], [0.664, 3.266, 5.913], [0.615, 7.484, 2.93], [7.974, 10.632, 4.75]]}}, "run_times": ["melt and quenches on learned NEPs in LAMMPS, and an anneal on PET-MAD-S 1.6, 6 runs (116 to 118 atoms): 4,408 to 4,703 s each on 4 vCPUs (AMD EPYC).", "r²SCAN+rVV10 relaxation in VASP, 6 runs (116 to 118 atoms): 331 to 1,464 s each on 16 vCPUs (AMD EPYC, Intel Xeon).", "r²SCAN response to a field in VASP, 3 runs (116 to 117 atoms): 1,070 to 1,797 s each on 16 vCPUs (AMD EPYC, Intel Xeon).", "r²SCAN response to a field in VASP (again, by damped steps, as the Born charges had missed their sum rule) (116 atoms): 3,234 s on 16 vCPUs (Intel Xeon).", "r²SCAN+rVV10 force constants in VASP, 3 runs (116 to 117 atoms): 461 to 767 s each on 16 vCPUs (AMD EPYC).", "r²SCAN+rVV10 elastic constants in VASP, 6 runs (116 to 118 atoms): 694 to 1,397 s each on 16 vCPUs (AMD EPYC, Intel Xeon).", "HSE06 levels in VASP, 4 runs (116 to 118 atoms): 121 to 399 s each on 16 vCPUs (AMD EPYC).", "r²SCAN optical spectrum in VASP, 4 runs (116 to 118 atoms): 350 to 727 s each on 16 vCPUs (AMD EPYC, Intel Xeon).", "r²SCAN response to a field in VASP, with no result: 65 s on 16 vCPUs (Intel Xeon)."]}